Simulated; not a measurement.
{"formula": "Ti2TaPd3", "space_group": "Cmmm", "property": "plasma frequency and Fermi velocity", "method": {"name": "r²SCAN", "program": "The DFT code and BoltzTraP2 26.3.1", "known_error": "In our tests on 28 metals, its plasma frequencies missed the measured ones by 13% in the median and were mostly too high, most of all in the magnets Fe and FeSn, at 1.7 and 2.6 times the measured."}, "notes": ["BoltzTraP2 interpolated the bands from 9837 irreducible k-points. The sums over the Fermi surface are at 300 K, without spin–orbit coupling. The plasma frequency is Drude's, unscreened. All electrons are taken to have one mean free path λ, which isn't calculated. Correlations that make electrons heavier are left out.", "These are the figures of the magnetic order that is given, and can change much with that order.", "The remaining notes are on the crystal's structure and ground state.", "r²SCAN can give a metal moments that are too large, or that the real one lacks, and can choose the wrong order."], "structure": {"cell": {"a": 3.977, "b": 11.881, "c": 3.962}, "sites": [["Ti", "4i", 0, 0.3347, 0], ["Ta", "2a", 0, 0, 0], ["Pd", "2c", 0.5, 0, 0.5], ["Pd", "4j", 0, 0.1672, 0.5]], "relaxed_in": "r²SCAN", "starting_structure": "a calculated one from the Alexandria database"}, "values": {"plasma_frequency_eV": 4.44, "rms_fermi_velocity_1e5_m_per_s": 3.79, "resistivity_times_mean_free_path_1e-16_ohm_m2": 10.5, "lowest_plasma_frequency_eV": 3.58, "highest_plasma_frequency_eV": 5.58, "resistivity_times_mean_free_path_along_best_axis_1e-16_ohm_m2": 7.38, "resistivity_times_mean_free_path_along_worst_axis_1e-16_ohm_m2": 15.1}, "ground_state": {"method": "r²SCAN", "program": "dft", "energy_above_hull_meV_per_atom": 85, "magnetic_order": "antiferromagnetic"}, "notes_on_the_results": {"notes": ["The plasma frequency is 5.58 eV along c, 3.88 along a and 3.58 along b, with a root mean square of 4.44. On their own k-mesh, these sums have 0.82 states per eV and atom at the Fermi level.", "The resistivity times λ is 7.38 × 10⁻¹⁶ Ω m² along c, 12.0 along a and 15.1 along b, with a harmonic mean of 10.5."]}, "run_times": {"this_property": ["r²SCAN single point with band energies, 39 runs (12 atoms, 540 k-points, spin-polarised): from 40 s (bands at 76 k-points) to 89 s (bands at 492 k-points) on 16 vCPUs (AMD EPYC), summing to 46 min.", "BoltzTraP2, band interpolation and Boltzmann transport, 4 runs (12 atoms): from 7 s (16 bands, 76 irreducible k-points) to 16 s (18 bands, 1,258 irreducible k-points) on 4 vCPUs (AMD EPYC), summing to 40 s.", "BoltzTraP2, band interpolation and Boltzmann transport, 2 runs (12 atoms, 18 bands): 43 s (3,449 irreducible k-points) and 8.9 min (9,837 irreducible k-points) on 32 vCPUs (AMD EPYC).", "Together these used 17 vCPU-hours."]}}